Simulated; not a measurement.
{"formula": "CaFeV(P2O7)2", "space_group": "P1", "property": "piezoelectric response", "method": {"name": "r²SCAN+U (U = 2.5 eV on Fe and 1 eV on V), from the Berry phases and stresses of strained cells, the Born charges and the vibrations at Γ, at 0 K, with those charges from Berry phases, and with the electronic permittivity in HSE06, in its magnetic order", "program": "dft", "known_error": "In our tests of r²SCAN on three crystals like wurtzite, d₃₃ was 2 to 20% from the measured one, and a soft crystal's coefficients, or those whose electrons' and atoms' parts largely cancel, can be much further off; none of those tests was on a magnet."}, "notes": ["Perturbation theory here doesn't take r²SCAN with spin, so the electronic permittivity, on which k² and g rest in part, is HSE06's. In our tests HSE06's electronic permittivity was 5% below the measured one in MnO, and 7 to 25% below PBEsol+U's in four oxides.", "The coefficients are the independent ones of one domain, in Voigt's notation, with x along a and y in the plane of a and b. e is for a held strain, and d for a free crystal. Both change sign in the inverted crystal.", "The remaining notes are on the crystal's structure and ground state.", "In our tests on oxides, the gap in r²SCAN with a U missed measured ones by 0.5 eV on average, and was about as often too wide as too narrow.", "r²SCAN+U can choose the wrong magnetic order, or give one to a crystal that really has none."], "caution": "The crystal's structure or ground state is in some doubt; see the notes after the results.", "values": {"largest_longitudinal_e_C_per_m2": 1.05, "largest_longitudinal_d_pC_per_N": 10.9, "largest_shear_d_pC_per_N": 14.4, "size_of_hydrostatic_d_pC_per_N": 9.0, "largest_longitudinal_g_mV_m_per_N": 117, "largest_thickness_coupling_k2_percent": 10.8, "largest_shear_thickness_coupling_k2_percent": 7.7, "largest_clamped_film_e31f_C_per_m2": 0.67, "largest_harvesting_figure_GPa": 5.7, "e_C_per_m2": {"e11": 0.02, "e12": -0.15, "e13": 0.21, "e14": -0.02, "e15": -0.14, "e16": 0.15, "e21": 0.08, "e22": 0.16, "e23": 0.06, "e24": -0.25, "e25": -0.07, "e26": -0.07, "e31": -0.58, "e32": -0.26, "e33": -0.76, "e34": 0.02, "e35": 0.31, "e36": -0.26}, "d_pC_per_N": {"d11": -0.3, "d12": -2.2, "d13": 3.3, "d14": 0.9, "d15": -3.3, "d16": 5.0, "d21": 0.2, "d22": 1.2, "d23": 0.3, "d24": -4.4, "d25": -0.1, "d26": -3.0, "d31": -2.3, "d32": 2.0, "d33": -8.6, "d34": -2.1, "d35": 6.8, "d36": -6.5}}, "structure": {"cell": {"a": 4.842, "b": 7.149, "c": 7.947, "alpha": 89.17, "beta": 88.82, "gamma": 73.11}, "sites": [["Ca", "1a", -0.0103, -0.0062, 0.0139], ["Fe", "1a", 0.012, 0.0052, 0.5646], ["V", "1a", 0.5688, 0.4749, 0.0732], ["P", "1a", 0.025, 0.6168, 0.8318], ["P", "1a", 0.1817, 0.2548, 0.2743], ["P", "1a", 0.4067, 0.2294, 0.7636], ["P", "1a", 0.5721, 0.8573, 0.3305], ["O", "1a", 0.0679, 0.2372, 0.4486], ["O", "1a", 0.1903, 0.6453, 0.9895], ["O", "1a", 0.1914, 0.1093, 0.7774], ["O", "1a", 0.235, 0.4529, 0.7198], ["O", "1a", 0.3642, 0.0345, 0.2143], ["O", "1a", 0.3749, 0.3855, 0.2626], ["O", "1a", 0.4009, 0.8448, 0.4887], ["O", "1a", 0.5454, 0.231, 0.9355], ["O", "1a", 0.6236, 0.1678, 0.6238], ["O", "1a", 0.6334, 0.6902, 0.2104], ["O", "1a", 0.7598, 0.5554, 0.8751], ["O", "1a", 0.8453, 0.9192, 0.3553], ["O", "1a", 0.9497, 0.293, 0.1392], ["O", "1a", 0.9527, 0.8107, 0.738]], "relaxed_in": "r²SCAN+U (U = 2.5 eV on Fe and 1 eV on V)", "starting_structure": "a calculated one from the Alexandria database"}, "ground_state": {"method": "r²SCAN+U", "program": "dft", "energy_above_hull_meV_per_atom": 18, "magnetic_order": "ferrimagnetic", "kind_of_order_is_decided_in_this_method": false}, "notes_on_the_results": {"notes": ["Elastic constants, with the atoms free and no field: C₁₁ = 141, C₁₂ = 45.7, C₁₃ = 32.1, C₂₂ = 155, C₂₃ = 46.1, C₃₃ = 85.9, C₄₄ = 59.4, C₅₅ = 56.0 and C₆₆ = 30.1 GPa, among others.", "The longitudinal e is largest in size along (x, y, z) = (−0.48, −0.22, 0.85), at −1.05 C/m². Of that, −0.12 comes from the electrons with the atoms held, and −0.93 from the atoms' shifts.", "A plate's most nearly longitudinal thickness vibration has a coupling k² of up to 10.8%, with the plate's normal along (x, y, z) = (−0.23, 0.08, 0.97). Along it, the static permittivity with the cell held is 8.9, and the stiffness against stretching is 88 GPa. A shear thickness vibration's k² is up to 7.7%, with the normal along (x, y, z) = (−0.49, 0.62, 0.61). Its motion is along (x, y, z) = (0.28, −0.47, 0.84), with an e of 0.43 C/m² in size and a stiffness at zero field of 31.8 GPa. The static permittivity along that normal is 7.8.", "In a film that its substrate holds in the plane, the transverse coefficient e₃₁,f, which is the charge on its faces for a stretch in the plane, is up to 0.67 C/m² in size, with the film's normal along (x, y, z) = (0.48, 0.00, 0.88). With that normal, e₃₁,f is −0.67 C/m² for a stretch along (x, y, z) = (0.86, 0.21, −0.47), against −0.09 for one across that. Of the −0.67, −0.07 comes from the electrons with the atoms held, and −0.60 from the atoms' shifts, to which the vibration at 70 cm⁻¹ (64% O and 23% P, by kinetic energy) gives −0.46. The harvesting figure e₃₁,f²/ε is up to 5.7 GPa, with the normal along (x, y, z) = (0.49, 0.06, 0.87), where the film's relative permittivity is 9.0.", "In size, the largest longitudinal d is 10.9 pC/N, along (x, y, z) = (−0.39, −0.04, 0.92). The largest voltage coefficient g of a plate with electrodes on its faces, which is d over the free crystal's permittivity, both along its normal, is 117 mV m/N, along (x, y, z) = (−0.39, 0.00, 0.92). The largest shear coefficient of any cut is 14.4 pC/N in size, with the field along (x, y, z) = (−0.65, 0.49, 0.58), and the shear in a plane that contains the field. The hydrostatic coefficient, which is the polarisation that an equal pressure on all sides gives, is 9.0 pC/N in size.", "For comparison, the crystal was relaxed again and calculated wholly in PBEsol, with a U of 3.5 eV on Fe and 2.4 eV on V. Its volume there is 0.5% larger. Its gap on the k-mesh is then 0.95 eV. That gives a largest longitudinal e of 1.11 C/m² and d of 16.0 pC/N. That relaxation, and any run in PBEsol with phonons or Berry phases, count in this record's times, but not in its values.", "The remaining notes are on the crystal's structure and ground state.", "The magnetic order is undecided, since the lowest states are too close to rank with confidence."]}, "run_times": {"this_property": ["r²SCAN+U finite-difference Γ-point phonons with their ground state (21 atoms, 96 k-points, spin-polarised): 3.5 h on 16 vCPUs (Intel Xeon).", "r²SCAN+U single point with Berry-phase polarisation, 140 runs (21 atoms, spin-polarised): from 40 s to 4.2 min (both of those: 240 k-points) on 16 vCPUs, summing to 4.2 h.", "HSE06 single point (21 atoms, 36 k-points, spin-polarised): 16 min on 16 vCPUs (Intel Xeon).", "HSE06 DFPT permittivity and Born charges with their ground state (21 atoms, 36 k-points, further k-points of its own for the field's response, spin-polarised): 9.5 min on 32 vCPUs (Intel Xeon).", "PBEsol+U single point, 4 runs (21 atoms, spin-polarised): from 25 s (24 k-points, light settings) to 68 s (45 k-points) on 4 vCPUs (Intel Xeon), summing to 2.9 min.", "PBEsol+U single point, 2 runs (21 atoms, spin-polarised): 63 s (160 k-points) and 73 s (192 k-points) on 16 vCPUs (Intel Xeon).", "PBEsol+U search for the lowest filling of the orbitals, 2 runs (21 atoms, 12 k-points, spin-polarised, light settings): 36 to 69 s each on 4 vCPUs (Intel Xeon).", "PBEsol+U relaxation, 2 runs (21 atoms, spin-polarised): 33 s (45 k-points, 7 steps) and 40 s (72 k-points, 2 steps) on 16 vCPUs (Intel Xeon).", "PBEsol+U single point with band energies, 3 runs (21 atoms, 160 k-points, spin-polarised): from 64 s (bands at 15 k-points) to 89 s (bands at 282 k-points) on 16 vCPUs (Intel Xeon), summing to 3.7 min.", "PBEsol+U DFPT Γ-point phonons, permittivity and Born charges with their ground state (21 atoms, 96 k-points, further k-points of its own for the field's response, spin-polarised): 23 min on 16 vCPUs (Intel Xeon).", "PBEsol+U single point with Berry-phase polarisation, 13 runs (21 atoms, 420 k-points, spin-polarised): 69 s to 3.3 min each on 16 vCPUs, summing to 29 min.", "Together these used 149 vCPU-hours."]}}